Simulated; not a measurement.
{"material": "amorphous SiO₂/largely crystalline HfO₂ with an oxide layer of Hg, at 10.9×10¹⁴ cations/cm²", "family": "thinner and thicker dipole layers between amorphous silica and largely crystalline hafnia", "design": {"dopant": "Hg", "codopant": null, "share": 50, "cations": 12}, "added_cations_1e14_per_cm2": {"Hg": 10.88}, "method": "Learned potentials made this structure. NEP89 quenched the two films, and PET-MAD relaxed them, and then, with every mass set to 25 u, melted the middle of the stack at 5000 K, held it at 3200 K for 4.5 ps, cooled it to 1400 K in 9 ps and then to 100 K, and relaxed it. r²SCAN at 500 eV (PAW, Γ point, dipole correction) then relaxed it for up to 12 steps, towards 0.12 eV/Å. Atoms tagged 0 stayed where the potentials put them, and those tagged 2 moved as one body. The undoped stacks' and crystalline oxides' values were calculated beforehand in the DFT code, with the same PAW files. A threshold shift is the vacuum step of a blank, which is the same stack with a layer of HfO₂, less this stack's. The blank's layer has as many cations as this one. What HSE06 adds to the blank is taken from a blank with eight. No cell was tested for whether bonds still join the silica to the hafnia.", "check_against_measurements": "At this dose the method failed its check. With La, Al and Y, mean shifts from the blank were 0.37 V off, where predicting no shift gives 0.29, though the three came out in the measured order. From the stack with no layer, which wasn't the check's zero, they were 0.20 V off. The measured values were interpolated or scaled from other doses, and the other elements and quantities are unchecked at this one. No measured shift was compared for Hg.", "limits": "There is no silicon channel, gate metal or fixed charge, and the layer was put at the interface by hand. The potentials have no explicit long-range electrostatics. PET-MAD's energies favour large dipoles more than r²SCAN's do, so it probably exaggerates differences between layers. The slab's free faces can set its gap. The melt's height is fixed by an assumed volume for each oxide, which the added thickness mostly repeats.", "note": "This is one small glass. Its step scatters from glass to glass by 0.6 to 1.2 V, depending on the layer, so only the mean of many is a prediction. A state's shares are as the DFT code divides it among the atoms, and another division would give other shares.", "zero_of_the_shifts": "The blank only adds HfO₂ to HfO₂, which should shift nothing, yet its vacuum step lies 0.41 ± 0.05 V from that of the stack with no layer, for an unknown cause. So the zero of these shifts is unsure by about that much, and those from the blank were mostly more negative than the measured ones.", "r2SCAN": {"vacuum_step_hafnia_less_silica_eV": -0.712, "slab_gap_eV": 0.357, "highest_filled_state_shares": {"Si": 0.0, "O": 0.95, "Hf": 0.04, "Hg": 0.01}, "lowest_empty_state_shares": {"Si": 0.0, "O": 0.76, "Hf": 0.02, "Hg": 0.22}, "threshold_shift_V": -0.946, "largest_force_left_eV_per_angstrom": 0.088, "dopants": {"Hg": {"effective_coordination_number": 2.12, "oxygen_bond_angstrom": 2.057, "share_of_its_oxygens_on_Si": 0.18, "share_of_its_oxygens_on_Hf": 0.59}}, "Si_O_Si_bridges": 46, "oxygens_on_one_Si": 4, "O_O_bonds": 0}, "structure_from_the_learned_potentials": {"cell_angstrom": [10.5, 10.5, 30.0], "elements": "Si O Si Si Si O O O O Si O O Si O O O O O Si O O Si O O Si Si O Si O Si O O O O Si O O Si O Si O O O Si Si O Si Si Si O Si O O O Si O O O O O O O O Si O O O O O Si O O Hf O Hf O O O O O O Hf O O O Hf Hf O Hf O O Hf Hf Hf O O Hf O Hf O O Hf Hf Hf O Hf O O O Hf O O Hf Hf Hf O O O O O O Hf O O Hf O O O O O O O O O O Hf O O Hf Hf O O O O O Hg Hg Hg Hg Hg O Hg Hg Hg O O O O O O Hg O Hg Hg Hg O O O", "tags": "000010011100010000011100110110011101101110000110110000111001101111001000221212122212212122222111211121122122221122122121122111222221111112111111111111111111111111111111", "positions_angstrom": [[8.664, 9.329, 6.188], [10.185, 8.838, 6.127], [7.684, 6.596, 6.041], [7.259, 2.282, 8.467], [7.835, 8.866, 11.522], [2.057, 10.131, 6.109], [5.978, 1.662, 7.674], [2.547, 5.555, 11.206], [4.409, 7.074, 12.299], [2.812, 2.369, 9.037], [9.453, 3.037, 5.195], [3.985, 9.291, 7.585], [4.941, 5.082, 6.215], [10.307, 0.064, 9.527], [10.035, 4.465, 7.444], [1.264, 8.725, 8.173], [8.048, 9.364, 7.708], [1.68, 3.224, 8.241], [7.469, 8.053, 8.508], [3.875, 0.072, 12.183], [3.66, 7.412, 9.696], [2.475, 0.54, 11.484], [6.226, 5.941, 5.698], [8.746, 0.332, 5.578], [5.252, 4.371, 9.142], [3.927, 6.368, 10.94], [8.416, 2.32, 7.352], [9.231, 0.846, 10.478], [4.147, 3.222, 9.197], [5.539, 1.998, 6.128], [4.389, 0.881, 5.857], [0.762, 8.137, 13.38], [0.172, 8.142, 10.659], [8.026, 1.469, 9.624], [3.386, 0.126, 6.899], [2.49, 1.863, 10.531], [0.443, 4.83, 9.883], [2.026, 5.938, 6.062], [8.638, 10.258, 11.496], [5.287, 10.359, 11.35], [6.739, 3.705, 9.076], [6.88, 1.986, 5.205], [7.811, 8.13, 5.44], [4.512, 8.522, 8.886], [0.859, 4.606, 8.358], [1.409, 0.958, 12.634], [0.379, 2.242, 12.696], [1.22, 8.806, 6.552], [1.05, 4.978, 11.379], [5.092, 5.316, 10.441], [9.922, 4.499, 5.815], [8.8, 5.603, 5.419], [1.813, 5.718, 7.663], [5.887, 7.891, 8.367], [10.33, 7.588, 12.182], [1.133, 3.633, 12.261], [6.342, 9.27, 12.04], [4.932, 5.23, 7.818], [3.539, 5.602, 5.596], [2.086, 9.805, 10.509], [5.944, 3.39, 18.926], [0.9, 5.006, 5.298], [4.917, 9.719, 9.916], [0.816, 9.272, 9.67], [7.824, 8.156, 10.06], [8.725, 7.885, 12.46], [4.967, 3.49, 5.904], [1.839, 7.519, 5.809], [3.042, 1.68, 15.091], [8.409, 1.913, 5.781], [7.998, 6.759, 7.656], [3.024, 1.074, 8.142], [6.263, 5.281, 23.28], [7.375, 3.531, 22.989], [4.479, 0.084, 20.526], [10.096, 0.028, 22.792], [6.911, 0.791, 14.731], [7.705, 1.782, 24.803], [0.875, 5.318, 21.191], [4.896, 1.778, 24.755], [10.095, 3.524, 22.787], [3.599, 0.028, 24.378], [6.552, 7.259, 15.088], [2.126, 0.027, 22.986], [7.376, 0.033, 22.99], [4.872, 6.894, 20.597], [1.011, 1.778, 23.269], [5.978, 5.207, 21.187], [1.013, 8.778, 23.271], [2.454, 8.779, 24.801], [2.454, 1.781, 24.794], [8.851, 3.528, 24.376], [1.013, 5.277, 23.27], [10.05, 3.698, 20.697], [8.376, 2.946, 20.269], [1.167, 2.101, 17.133], [6.264, 8.782, 23.278], [9.216, 5.531, 19.799], [2.278, 5.23, 19.405], [0.85, 8.821, 21.206], [4.847, 0.031, 22.795], [10.39, 7.079, 20.58], [1.885, 1.789, 19.158], [8.85, 0.03, 24.378], [7.707, 5.279, 24.805], [2.866, 8.51, 18.419], [10.148, 1.779, 24.748], [4.897, 5.28, 24.754], [2.125, 7.028, 22.988], [6.26, 1.781, 23.279], [6.285, 7.202, 19.148], [5.932, 1.815, 21.097], [3.599, 7.027, 24.38], [3.597, 3.528, 24.378], [10.115, 10.37, 20.636], [10.094, 7.027, 22.788], [4.897, 8.778, 24.751], [3.108, 0.119, 18.872], [2.454, 5.278, 24.8], [10.032, 0.136, 15.697], [5.907, 0.095, 19.076], [8.853, 7.029, 24.379], [7.707, 8.785, 24.805], [0.599, 1.797, 21.062], [4.703, 3.501, 20.623], [9.042, 8.471, 20.19], [4.846, 7.029, 22.795], [10.149, 5.276, 24.744], [4.846, 3.528, 22.796], [2.126, 3.53, 22.983], [10.149, 8.774, 24.747], [5.146, 4.326, 15.163], [3.375, 1.819, 20.737], [6.093, 8.758, 21.186], [10.271, 2.441, 14.162], [7.238, 9.024, 19.459], [0.805, 3.674, 19.168], [7.375, 7.032, 22.995], [7.254, 1.779, 19.189], [9.888, 1.956, 16.228], [0.479, 0.294, 18.972], [3.705, 8.664, 20.378], [1.193, 7.026, 19.082], [1.412, 8.732, 16.861], [2.131, 5.574, 16.195], [2.438, 3.627, 15.682], [9.864, 8.9, 17.183], [4.899, 5.938, 13.915], [4.999, 1.279, 14.979], [7.94, 3.94, 14.347], [8.247, 0.276, 20.123], [8.963, 4.939, 17.88], [6.814, 2.605, 12.483], [6.866, 9.268, 14.964], [9.825, 2.007, 11.445], [3.487, 5.21, 20.959], [8.343, 1.913, 17.533], [7.88, 8.881, 17.55], [4.17, 8.63, 17.048], [9.194, 4.185, 16.034], [1.438, 6.855, 14.816], [3.724, 6.572, 18.832], [5.434, 4.08, 17.124], [1.985, 0.015, 15.906], [5.988, 7.194, 17.078], [0.029, 5.969, 12.145], [3.322, 3.553, 18.872], [5.887, 1.329, 11.174]]}, "structure_after_r2SCAN": {"cell_angstrom": [10.5, 10.5, 30.0], "elements": "Si O Si Si Si O O O O Si O O Si O O O O O Si O O Si O O Si Si O Si O Si O O O O Si O O Si O Si O O O Si Si O Si Si Si O Si O O O Si O O O O O O O O Si O O O O O Si O O Hf O Hf O O O O O O Hf O O O Hf Hf O Hf O O Hf Hf Hf O O Hf O Hf O O Hf Hf Hf O Hf O O O Hf O O Hf Hf Hf O O O O O O Hf O O Hf O O O O O O O O O O Hf O O Hf Hf O O O O O Hg Hg Hg Hg Hg O Hg Hg Hg O O O O O O Hg O Hg Hg Hg O O O", "tags": "000010011100010000011100110110011101101110000110110000111001101111001000221212122212212122222111211121122122221122122121122111222221111112111111111111111111111111111111", "positions_angstrom": [[8.664, 9.329, 6.188], [10.185, 8.838, 6.127], [7.684, 6.596, 6.041], [7.259, 2.282, 8.467], [7.868, 8.908, 11.506], [2.057, 10.131, 6.109], [5.978, 1.662, 7.674], [2.54, 5.609, 11.212], [4.365, 7.338, 12.042], [2.816, 2.372, 9.027], [9.453, 3.037, 5.195], [3.985, 9.291, 7.585], [4.941, 5.082, 6.215], [10.287, 0.014, 9.437], [10.035, 4.465, 7.444], [1.264, 8.725, 8.173], [8.048, 9.364, 7.708], [1.68, 3.224, 8.241], [7.469, 8.053, 8.508], [3.858, 0.093, 12.189], [3.57, 7.384, 9.528], [2.464, 0.542, 11.46], [6.226, 5.941, 5.698], [8.746, 0.332, 5.578], [5.245, 4.379, 9.138], [3.876, 6.432, 10.812], [8.416, 2.32, 7.352], [9.24, 0.821, 10.383], [4.145, 3.23, 9.208], [5.539, 1.998, 6.128], [4.389, 0.881, 5.857], [0.753, 8.188, 13.378], [0.18, 8.136, 10.661], [7.97, 1.396, 9.598], [3.386, 0.126, 6.899], [2.488, 1.867, 10.523], [0.437, 4.88, 9.875], [2.026, 5.938, 6.062], [8.716, 10.278, 11.488], [5.266, 10.389, 11.333], [6.736, 3.699, 9.102], [6.88, 1.986, 5.205], [7.811, 8.13, 5.44], [4.512, 8.522, 8.886], [0.859, 4.606, 8.358], [1.351, 0.958, 12.578], [0.348, 2.266, 12.507], [1.22, 8.806, 6.552], [1.047, 5.022, 11.364], [5.06, 5.355, 10.417], [9.922, 4.499, 5.815], [8.8, 5.603, 5.419], [1.813, 5.718, 7.663], [5.887, 7.891, 8.367], [10.33, 7.61, 12.184], [1.15, 3.654, 12.206], [6.385, 9.36, 12.016], [4.932, 5.23, 7.818], [3.539, 5.602, 5.596], [2.074, 9.807, 10.498], [5.726, 3.747, 18.554], [0.9, 5.006, 5.298], [4.876, 9.679, 9.949], [0.815, 9.256, 9.652], [7.833, 8.178, 10.059], [8.724, 7.904, 12.456], [4.967, 3.49, 5.904], [1.839, 7.519, 5.809], [2.88, 2.126, 14.662], [8.409, 1.913, 5.781], [7.998, 6.759, 7.656], [3.024, 1.074, 8.142], [6.056, 5.609, 22.823], [7.168, 3.859, 22.532], [4.296, 0.419, 20.106], [9.889, 0.357, 22.335], [6.798, 1.33, 14.422], [7.498, 2.11, 24.346], [0.668, 5.649, 20.687], [4.69, 2.106, 24.298], [9.888, 3.852, 22.33], [3.392, 0.356, 23.921], [6.182, 7.838, 14.732], [1.92, 0.356, 22.529], [7.169, 0.361, 22.533], [4.588, 7.204, 20.182], [0.804, 2.106, 22.812], [5.722, 5.565, 20.708], [0.806, 9.106, 22.814], [2.248, 9.107, 24.344], [2.247, 2.109, 24.338], [8.644, 3.856, 23.919], [0.806, 5.605, 22.813], [9.855, 4.015, 20.247], [8.171, 3.279, 19.859], [0.889, 2.247, 16.735], [6.057, 9.11, 22.821], [9.025, 5.863, 19.296], [1.999, 5.539, 18.767], [0.654, 9.113, 20.736], [4.64, 0.359, 22.338], [10.146, 7.394, 20.179], [1.671, 2.056, 18.761], [8.643, 0.359, 23.921], [7.5, 5.607, 24.348], [2.497, 8.854, 18.164], [9.942, 2.107, 24.291], [4.69, 5.608, 24.297], [1.918, 7.356, 22.53], [6.054, 2.11, 22.822], [5.955, 7.598, 18.676], [5.713, 2.118, 20.629], [3.392, 7.355, 23.922], [3.39, 3.856, 23.921], [9.902, 10.662, 20.236], [9.887, 7.355, 22.331], [4.69, 9.106, 24.294], [2.958, 0.443, 18.414], [2.247, 5.606, 24.343], [9.635, 0.31, 15.321], [5.711, 0.386, 18.614], [8.646, 7.357, 23.922], [7.5, 9.113, 24.348], [0.378, 2.101, 20.559], [4.433, 3.841, 20.194], [8.769, 8.78, 19.908], [4.639, 7.357, 22.338], [9.942, 5.604, 24.288], [4.639, 3.857, 22.339], [1.919, 3.858, 22.526], [9.942, 9.102, 24.29], [4.913, 4.556, 14.814], [3.147, 2.14, 20.304], [5.867, 9.107, 20.726], [10.041, 2.459, 13.869], [7.026, 9.35, 19.09], [0.558, 3.947, 18.671], [7.168, 7.36, 22.538], [7.01, 2.122, 18.826], [9.609, 2.221, 15.885], [0.36, 0.411, 18.568], [3.444, 9.02, 20.007], [0.892, 7.456, 18.566], [1.26, 9.229, 16.397], [1.735, 5.698, 16.435], [2.254, 3.899, 15.588], [9.717, 9.342, 16.825], [4.772, 6.162, 13.616], [4.863, 1.789, 14.576], [7.974, 4.295, 13.835], [8.081, 0.591, 19.586], [8.908, 5.252, 17.386], [6.765, 2.843, 12.132], [6.689, 9.814, 14.669], [9.899, 2.052, 11.195], [3.228, 5.521, 20.376], [8.068, 2.256, 17.132], [7.759, 8.971, 17.16], [3.627, 8.725, 16.495], [9.178, 4.413, 15.582], [1.288, 7.035, 14.964], [3.432, 6.997, 18.41], [5.287, 4.382, 16.745], [1.976, 0.392, 15.427], [5.667, 7.713, 16.676], [0.032, 5.99, 12.171], [3.072, 3.828, 18.365], [5.801, 1.364, 11.086]]}, "run_times": ["melt and quench of 2 cells with the learned potential PET-MAD, 64 runs (168 atoms): 2,185 to 7,542 s each on 4 vCPUs (AMD EPYC, Intel Xeon).", "r²SCAN relaxation, 117 runs (168 atoms): 182 to 1,627 s each on 16 vCPUs (AMD EPYC, Intel Xeon).", "HSE06 single point, 3 runs (168 atoms): 560 to 1,955 s each on 16 vCPUs (AMD EPYC, Intel Xeon)."]}